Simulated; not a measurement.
{"formula": "Zn4In2Ga5", "space_group": "P-1", "property": "orbital make-up of the electronic states", "method": {"name": "r²SCAN, with Löwdin's projections of the states", "program": "our DFT code", "known_error": "In our tests on 61 crystals, our DFT code and VASP agreed within 0.05 eV on a centre and 1 point on a share nine times in ten, but another choice of orbitals often changes a share by 10 to 60% of itself, and typically moves a centre by 0.1 eV, or by 0.3 for an early metal's d and 0.7 for a metal's p."}, "notes": ["Our DFT code projects the states on free atoms' orbitals, made orthogonal by Löwdin's method, and our own script averages over energy, so counts and shares are approximate.", "A shell's centre is the mean energy of the middle 80% of its filled states, over all its element's atoms, and its marks are the means around their 10% and 90% points. Its count includes its share of the bonds, so a formally empty shell has one too.", "In our tests against measurement (in arXiv:1505.05245 and arXiv:2007.11150), r²SCAN put the d states of Zn and Cd 1.6 to 3.2 eV too high.", "Energies are from the Fermi level, and states are counted down to −17 eV. A shell may have gaps between its marks, so its centre is a mean and needn't be a level. Weight in a distant band can pull a mark far out, and the centre too.", "Densities of states are of both spins, and are converged to about 5%, except beside narrow peaks and in dips. Those at the Fermi level are averaged over about 0.1 eV, so beside a steep edge they take in its tail.", "The rest of the states lies in shells that aren't named, such as most elements' outer s, or in no orbital, as between the atoms. Most metals' empty p shells aren't projected on, so their neighbours' counts and shares take in part of that weight.", "These states are calculated without spin–orbit coupling, which would split In 5p."], "caution": "The crystal's structure or ground state is in some doubt; see the notes after the results.", "values": {"filled_shells": {"Zn 3d": {"electrons_per_atom": 9.9, "centre_eV": -7.75, "lower_mark_eV": -8.1, "upper_mark_eV": -7.3}, "In 5s": {"electrons_per_atom": 1.4, "centre_eV": -4.76, "lower_mark_eV": -8.7, "upper_mark_eV": -1.1}, "In 5p": {"electrons_per_atom": 2.0, "centre_eV": -3.62, "lower_mark_eV": -8.6, "upper_mark_eV": -0.6}, "Ga 4s": {"electrons_per_atom": 1.3, "centre_eV": -6.09, "lower_mark_eV": -9.9, "upper_mark_eV": -1.7}, "Ga 4p": {"electrons_per_atom": 2.3, "centre_eV": -3.82, "lower_mark_eV": -8.5, "upper_mark_eV": -0.7}}, "states_at_the_fermi_level_per_eV_per_atom": 0.32, "mean_states_per_eV_per_atom_in_ranges_from_the_fermi_level": {"−1.5 to 0 eV": 0.35, "−0.3 to 0 eV": 0.32, "0 to 0.3 eV": 0.33, "0 to 1.5 eV": 0.32}, "shares_at_the_fermi_level_percent": {"Ga 4p": 45, "In 5p": 18, "Ga 4s": 11, "In 5s": 8, "Zn 3d": 1, "the rest": 18}, "states_at_the_fermi_level_per_eV_per_atom_of_its_element": {"Zn 3d": 0.01, "In 5s": 0.13, "In 5p": 0.31, "Ga 4s": 0.076, "Ga 4p": 0.31}}, "structure": {"cell": {"a": 5.736, "b": 6.058, "c": 7.243, "alpha": 80.38, "beta": 121.76, "gamma": 104.46}, "sites": [["Zn", "2i", 0.3131, 0.3337, 0.5091], ["Zn", "2i", 0.4904, 0.042, 0.8131], ["In", "2i", 0.1501, 0.7905, 0.4211], ["Ga", "1a", 0, 0, 0], ["Ga", "2i", 0.152, 0.6802, 0.8537], ["Ga", "2i", 0.3727, 0.3882, 0.1568]], "relaxed_in": "r²SCAN", "starting_structure": "a calculated one from the Alexandria database"}, "ground_state": {"method": "r²SCAN", "program": "our DFT code", "energy_above_hull_meV_per_atom": 72, "magnetic_order": "none"}, "notes_on_the_results": {"notes": ["Within 1.5 eV of the Fermi level the density of states, per eV and atom and averaged over about 0.1 eV, is highest (0.39) at −1.45 eV. Within 1.5 eV of the Fermi level it is lowest (0.30) at +0.85 eV.", "The remaining notes are on the crystal's structure and ground state.", "The crystal's relaxation moved far from the starting structure."]}, "run_times": {"this_property": ["Our DFT code, r²SCAN single point with density of states (11 atoms, 252 k-points, 1,573-point k-mesh for the density of states): 81 s on 16 vCPUs (AMD EPYC)."]}}